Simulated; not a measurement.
{"property": "XPS core-level shifts at a defect", "host": "monoclinic HfO₂", "formula": "HfO2", "space_group": "P2_1/c", "defect": "La on a site of Hf next to an interstitial Cu", "symbol": "La_Hf–Cu_i(-2)", "charge": -2, "series": ["Core-level shifts of Cu in monoclinic HfO₂", "Core-level shifts of the host's atoms around a guest on a site of Hf next to an interstitial Cu in monoclinic HfO₂"], "method": "Every value is calculated by DFT, and not measured, in the plane-wave PAW program VASP 6.6.1. The cell has 144 sites, on a lattice from r²SCAN in our DFT code, with one mean-value k-point, a cutoff of 410 eV, a finer grid for the density than usual and the PAW files Cu, Hf_sv_GW, La and O. The start is the lowest state of this charge in an earlier search of many sites, shapes and spins, in r²SCAN and HSE06. Its relaxation is in the meta-GGA r²SCAN, as a closed shell. That state's bonds, charges and core levels are used to choose at most three atoms, within 5.5 Å of the defect. On that structure, r²SCAN, the screened hybrid HSE06 and the GGA PBEsol give each one's binding energy as the difference of two total energies (ΔSCF), without and with a whole core hole. Its electron leaves the cell, the valence electrons relax, and the atoms and the other core electrons are held. The hole has no spin, and there is no spin–orbit coupling. Such an energy holds a constant of the PAW file, so only its shift is given, from a reference in the same supercell. Our own code aligns each cell with the perfect one by its far atoms' core levels, and takes out the potential of a charged defect's images, as Kumagai and Oba's point charges (Phys. Rev. B 89, 195205) in the crystal's calculated static permittivity. Bader charges are from critic2, with the smooth valence density summed in the whole density's basins, so they can differ from all-electron ones. The warm-ups start from neutral atoms' density, which in a charged cell draws a harmless warning from VASP's mixer (BRMIX).", "definitions": "A positive shift is to a higher binding energy. It's that between two peaks of one sample, with one Fermi level, in the limit of few defects. A defect that moves the Fermi level also moves all the peaks together, which isn't counted. A charged defect's own potential is counted, with no screening by free carriers or by a nearby defect of the other sign. The initial-state part is from the Kohn–Sham core level in the ground state, and the screening part is the rest, which is negative where the electrons screen the hole better than at the reference. The final state is the one that an SCF with a closed shell reached, and there are no satellites, widths or intensities. Few atoms lie beside a dilute defect, so a shift doesn't show that its peak could be seen. A small v is a vacancy.", "lab_check": "This method missed its lab check, whose mark was a mean miss of 25%. On 36 shifts of a host's atom with one or two known bonds changed, r²SCAN's mean miss was 0.63 eV, or 56% of the measured shifts' mean size (59% in HSE06 and 52% in PBEsol). Of the 34 that were measured at 0.3 eV or more, it gave 33 the right sign and 1 almost no shift, but it gave the smaller shift of Si–H in silicon the wrong sign. All are lines of O, C, Si, Ge or As, so no metal's line was checked, and none was measured at a lone defect in a bulk crystal. They are of the same bond at a surface, at an interface or in a film, where its strain, screening and charge differ. Our shift was too large in 13 of the 14 where our defect was charged (mostly O–H), and too small in 15 of the 22 where it was neutral. On 6 shifts between two forms of a guest, mostly in heavily doped or implanted samples, r²SCAN's mean miss was 2.55 eV (89%), with every sign right. Most of that miss is from two shifts in SiO₂ between forms of opposite charge, which it made about 2.5 times too large.", "known_error": "In our tests in r²SCAN, a cell about twice as large moved 35 shifts at 16 charged defects by a mean 0.02 eV (1.5% of their mean size) and at most 0.08, and 12 shifts at 6 neutral ones by a mean 0.04 eV (6%) and at most 0.15, at a deep defect in silicon. A cutoff of 600 eV with harder PAW files for the light elements moved 20 shifts by a mean 0.01 eV (0.7%). Like atoms' core levels in the perfect cells differ by up to 0.04 eV, and mostly by under 0.01, so a shift of under 0.1 eV means little. Searching 61 defects again, with three times the random moves, found a lower state at 7 of their 183 stable charges (4%).", "notes": ["La's own line isn't given, as charge that falls into its 4f shell splits that line.", "In our tests on a few gas molecules, this PAW file for Hf, with its frozen core, made Hf 4f shifts from the HfO₂ molecule's line about 0.3 eV (19%) larger than all-electron ΔSCF's in PySCF."], "lines": [{"line": "Cu 2p", "atom": "Cu2", "which": "the defect's own Cu", "neighbours_in_r²SCAN": "3 O at 1.94 to 2.44 Å and 4 Hf at 2.56 to 2.80 Å", "Bader_charge_in_r²SCAN_e": -0.05, "against": "the line of Cu_Hf(-3) in the same crystal", "shift_eV": {"r²SCAN": 2.33, "HSE06": 2.29, "PBEsol": 2.19}, "agreement_between_methods": "The three methods agree on the sign. They span 0.14 eV, or 6% of their mean size.", "parts_in_r²SCAN_eV": {"initial_state": 3.05, "screening": -0.72}, "alignment_and_images_included_in_r²SCAN_eV": 0.47, "reference_sites_in_r²SCAN": [{"neighbours": "4 O at 1.96 to 2.48 Å", "Bader_charge_e": 0.78}]}, {"line": "O 1s", "atom": "O4", "which": "the O whose bonds the defect changes most, or one of several such, which is on or near a site of its own, 2.0 Å from the nearest part of the defect", "neighbours_in_r²SCAN": "1 Cu at 2.00 Å, 2 Hf at 2.07 to 2.13 Å, 1 La at 2.43 Å and 1 O at 2.59 Å", "Bader_charge_in_r²SCAN_e": -1.26, "against": "the line of O on the same kind of site in the perfect crystal", "shift_eV": {"r²SCAN": -0.96, "HSE06": -1.0, "PBEsol": -0.85}, "shift_from_the_mean_line_of_all_its_sites_eV": {"r²SCAN": -1.21, "HSE06": -1.26, "PBEsol": -1.09}, "agreement_between_methods": "The three methods agree on the sign. They span 0.15 eV, or 16% of their mean size.", "parts_in_r²SCAN_eV": {"initial_state": -0.46, "screening": -0.5}, "alignment_and_images_included_in_r²SCAN_eV": -0.17, "reference_sites_in_r²SCAN": [{"share": 0.5, "neighbours": "4 Hf at 2.14 to 2.25 Å", "Bader_charge_e": -1.36, "shift_from_the_mean_eV": 0.24}, {"is_this_atom's": true, "share": 0.5, "neighbours": "3 Hf at 2.04 to 2.14 Å", "Bader_charge_e": -1.3, "shift_from_the_mean_eV": -0.24}]}, {"line": "Hf 4f", "atom": "Hf13", "which": "the Hf whose bonds the defect changes most, or one of several such, which is on or near a site of its own, 2.6 Å from the nearest part of the defect", "neighbours_in_r²SCAN": "7 O at 2.12 to 2.29 Å and 1 Cu at 2.58 Å", "Bader_charge_in_r²SCAN_e": 2.48, "against": "the line of Hf in the perfect crystal", "shift_eV": {"r²SCAN": -1.28, "HSE06": -1.4, "PBEsol": -1.12}, "agreement_between_methods": "The three methods agree on the sign. They span 0.28 eV, or 22% of their mean size.", "parts_in_r²SCAN_eV": {"initial_state": -0.73, "screening": -0.55}, "alignment_and_images_included_in_r²SCAN_eV": -0.16, "reference_sites_in_r²SCAN": [{"neighbours": "7 O at 2.04 to 2.25 Å", "Bader_charge_e": 2.66}]}], "structure_in_r²SCAN": {"shape": "One La lies on a 7-fold site of Hf, with 7 O at 2.25 to 2.45 Å. One Cu lies between the sites, with 3 O at 1.94 to 2.44 Å and 4 Hf at 2.56 to 2.80 Å. Those two atoms are 2.96 Å apart.", "largest_force_eV_per_Å": 0.03, "triplet_above_the_closed_shell_at_this_structure_and_k_point_eV": 1.52, "nearest_and_most_shifted_atoms": {"columns": "atom, x, y and z (Å from the defect's middle), Bader charge (e), and initial-state shift (eV; Cu 2p, Hf 4f and O 1s) from its own site in the perfect crystal, or for one of the defect's own atoms from its reference", "rows": ["La1 0.086 0.174 1.468 +2.10 –", "Cu2 -0.086 -0.173 -1.468 -0.05 +3.05", "O3 -1.227 -1.737 -1.363 -1.31 +0.33", "O4 -1.049 1.226 -0.406 -1.26 -0.46", "O5 -1.107 1.916 2.260 -1.28 -0.80", "O6 -1.908 -0.832 1.142 -1.30 -0.56", "O7 0.897 -1.380 3.002 -1.35 -0.51", "O8 1.327 1.355 3.195 -1.36 -0.54", "O9 1.830 1.462 0.361 -1.36 -0.68", "O10 1.774 -1.393 -2.473 -1.35 -0.55", "O11 1.337 -1.517 0.211 -1.35 -0.47", "Hf12 1.040 0.219 -3.737 +2.49 -0.76", "Hf13 0.570 2.317 -1.252 +2.48 -0.73", "Hf14 -2.568 -0.148 -0.681 +2.57 -0.44", "O15 -0.124 1.870 -3.202 -1.30 -0.33", "O16 -0.731 -0.853 -4.021 -1.31 -0.25", "Hf17 2.697 -0.179 -0.810 +2.55 -0.70", "O18 2.352 1.314 -2.286 -1.35 -0.68", "O19 3.980 -1.703 -1.470 -1.30 -0.62", "Hf20 3.268 -2.376 -3.405 +2.63 -0.61"]}, "references": {"Cu_Hf(-3)": "One Cu lies 0.73 Å from a 7-fold site of Hf, with 4 O at 1.96 to 2.48 Å."}, "primitive_cell_Å": ["5.1136 0.0000 -0.0068", "0.0000 5.1816 0.0000", "-0.8647 0.0000 5.2237"], "supercell_matrix": [[-1, 2, -1], [1, 2, 1], [2, -1, -1]], "nearest_image_Å": 12.4}, "run_times": ["r²SCAN relaxation in VASP, with core levels and a triplet's single point, 2 runs (144 to 145 atoms): 2,424 to 3,014 s each on 16 vCPUs (Intel Xeon).", "r²SCAN relaxation of the perfect cell in VASP, with core levels (144 atoms): 401 s on 16 vCPUs (AMD EPYC).", "r²SCAN single point in VASP, and its Bader charges in critic2, 3 runs (144 to 145 atoms): 417 to 743 s each on 16 vCPUs (AMD EPYC, Intel Xeon).", "r²SCAN single points without a core hole and with each, in VASP, from a semilocal warm-up, 4 runs (144 to 145 atoms): 450 to 1,405 s each on 16 vCPUs (AMD EPYC, Intel Xeon).", "HSE06 single point without a core hole, in VASP, from a semilocal warm-up, 3 runs (144 to 145 atoms): 1,545 to 2,107 s each on 16 vCPUs (AMD EPYC).", "HSE06 single point with a core hole, in VASP, from a semilocal warm-up, 7 runs (144 to 145 atoms): 1,078 to 2,697 s each on 16 vCPUs (AMD EPYC, Intel Xeon).", "PBEsol single points without a core hole and with each, in VASP, from a semilocal warm-up, 4 runs (144 to 145 atoms): 258 to 1,243 s each on 16 vCPUs (AMD EPYC).", "PBEsol single point without a core hole, in VASP, from a semilocal warm-up (144 atoms): 178 s on 16 vCPUs (AMD EPYC)."]}